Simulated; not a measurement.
{"formula": "Ag3Ni2PtO6", "space_group": "C2/m", "property": "magnetocrystalline anisotropy and orbital moments", "method": {"name": "r²SCAN with spin–orbit coupling, by second variation with a local stand-in for r²SCAN's exchange–correlation kernel in the spins' response", "program": "dft", "known_error": "On 20 ferromagnetic metals in our tests, given their measured structures and orders, it had the measured easy direction for 15 and the anisotropy constant within a factor of two for 10, but another order can reverse its sign."}, "notes": ["The finest k-mesh has 1,920 points, with 90 empty bands and a smearing of 0.1 eV.", "An element's sites are numbered as they come in the structure.", "The remaining notes are on the crystal's structure and ground state.", "r²SCAN+U can choose the wrong magnetic order, or give one to a crystal that really has none."], "caution": "The crystal's structure or ground state is in some doubt; see the notes after the results.", "values": {"anisotropy_constant_MJ_per_m3": null}, "structure": {"cell": {"a": 5.262, "b": 9.103, "c": 6.412, "beta": 105.9}, "sites": [["Ag", "2a", 0, 0, 0], ["Ag", "4g", 0, 0.3372, 0], ["Ni", "4h", 0, 0.1669, 0.5], ["Pt", "2d", 0, 0.5, 0.5], ["O", "4i", 0.1164, 0, 0.336], ["O", "8j", 0.1092, 0.335, 0.3354]], "relaxed_in": "r²SCAN+U (U = 2.4 eV on Ni)", "starting_structure": "a guess, made by putting other elements into another crystal's structure, and relaxing or resizing it with learned potentials"}, "ground_state": {"method": "r²SCAN+U", "program": "dft", "energy_above_hull_meV_per_atom": 0, "magnetic_order": "ferromagnetic"}, "notes_on_the_results": {"notes": ["None of the figures below is given as a value, since it is an oxide or a halide that comes out as a metal, which is often false and then spoils the anisotropy.", "Spin–orbit coupling is added to the collinear state by second variation. In r²SCAN the spin moments within atomic spheres are Ni 1.40, Pt −0.04, O2 0.04 μB. This calculation leaves out the U, so its moments and gap differ from the ground state's. The net spin moment gives μ₀M = 0.24 T.", "The easiest direction comes out as [0.56 0 1]. Spins along b cost 0.106 meV per magnetic atom more, and along [1 0 −0.18], the hardest, 0.141. The barrier between the first two is K = 0.230 MJ/m³, to within about 0.121 from the k-points and their smearing.", "Orbital moments within atomic spheres, in second variation, with the spins along [0.56 0 1] and then along b, and positive where parallel to the atom's spin: Ag1 0.002 and 0.006; Ag2 0.002 and 0.008; Ni 0.065 and 0.062; Pt 0.010 and 0.013 μB.", "The remaining notes are on the crystal's structure and ground state.", "The ground state's Fermi level lies about 0.5 eV below a gap of about 1.3 eV, with 1 hole between them for every 12 atoms.", "The crystal comes out as a metal with its U, which suits insulators: a U favours moments, and an order of charges or orbitals that would open a gap can be missed."]}, "run_times": {"this_property": ["r²SCAN single point with force-theorem magnetic anisotropy, 2 runs (12 atoms, 240 k-points, spin-polarised): 50 s and 2.5 min (1,920-point k-mesh for the non-self-consistent bands) on 16 vCPUs (AMD EPYC).", "pymatgen, Ewald sums of magnetic dipoles: 1 s on 4 vCPUs (AMD EPYC).", "Together these used 53 vCPU-minutes."]}}